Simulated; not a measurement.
{"formula": "NbRhSi", "space_group": "Pnma", "property": "optical response and colour of a metal", "method": {"name": "r²SCAN", "program": "dft", "known_error": "In our tests on 21 metals, its reflectance near 633 nm missed the measured one by 4 percentage points in the median, but by 19 to 28 in copper, TiN and AuAl₂, and in an earlier test by 38 in VN."}, "notes": ["The spectrum is that of independent particles, without local fields or spin–orbit coupling. The free electrons' damping isn't calculated, but taken as 0.1 eV. The transitions between bands are smeared by 0.1 eV, and their lifetimes, which would smooth peaks and dips, are left out.", "A reflectance is a flat surface's at normal incidence, and the colour is that of its mirror reflection in daylight. They and ε are means over polarisations. The film is free-standing and has that mean ε, and the sunlight is AM1.5G. The sphere is far smaller than the wavelength, and a value for a range is a mean over photon energy.", "The lowest plasmon is taken as the first energy at which ε₁ rises through zero with an ε₂ under 2, or under 5 if that zero is sharp. The strongest peak of energy loss can lie far higher. Over 8 eV ε₁ often grazes zero, so the plasmon can be many eV wide, and another zero could have counted. Its energy hasn't been tested against measurement."], "structure": {"cell": {"a": 6.413, "b": 3.747, "c": 7.306}, "sites": [["Nb", "4c", 0.025, 0.25, 0.1736], ["Rh", "4c", 0.1445, 0.25, 0.563], ["Si", "4c", 0.2693, 0.25, 0.876]], "relaxed_in": "r²SCAN", "starting_structure": "a measured one from the Crystallography Open Database"}, "values": {"unscreened_plasma_energy_of_free_electrons_eV": 1.77, "least_unscreened_plasma_energy_over_polarisations_eV": 1.66, "polarisation_of_plasmon_and_onset": "along b", "lowest_plasmon_eV": 21.96, "interband_onset_eV": null, "reflectance_percent": {"450 nm": 53, "550 nm": 55, "633 nm": 58, "650 nm": 58}, "permittivity_at_633_nm": {"ε1": 4.1, "ε2": 29}, "interband_ε2": {"0.5 eV": 46, "0.75 eV": 47, "1 eV": 32, "1.25 eV": 34, "1.5 eV": 37, "2 eV": 28, "3 eV": 18, "5 eV": 9.6}, "colour_CIELAB": {"L*": 79, "a*": 1, "b*": 3, "C*": 3}, "sunlight_absorbed_by_an_opaque_piece_percent": 43, "daylight_through_a_10_nm_film_percent": 18, "width_of_hyperbolic_range_eV": 0.0, "absorption_of_a_small_sphere_in_water_um2_per_um3": {"400 to 700 nm": 11, "700 to 1350 nm": 3.1}, "mean_interband_ε2_from_800_to_2500_nm": 39}, "ground_state": {"method": "r²SCAN", "program": "dft", "energy_above_hull_meV_per_atom": 0, "magnetic_order": "none"}, "notes_on_the_results": {"notes": ["The free electrons' plasma energy is 1.77 eV (1.7 along a, 2.0 along b and 1.7 along c). The plasmon is given for light polarised along b, where the crystal conducts best. That polarisation's ε₁ first rises through zero at 0.17 eV, but with an ε₂ of 96 that is too damped to count as a plasmon. The lowest zero that is sharp, or has little loss, is the plasmon at 21.96 eV.", "Up to 8 eV, the mean ε₂ of the transitions between bands has a local peak of 48 at 0.6 eV. For light polarised along b, the ε₂ of the transitions between bands is already over 1 at 0.3 eV, the lowest energy that is looked at, so no onset is given. A clear window, in which it stays under 1 just above the plasmon, is looked for only where the plasmon lies under 5 eV.", "At 633 nm, by axis, ε is −0.49 + 25i along a, 1.3 + 27i along b and 12 + 34i along c.", "Between 0.5 and 5 eV, a small sphere of it in water absorbs with its most prominent peak at 4.80 eV, where its cross-section for each volume is 50 μm² per μm³ and ε is −1.7 + 7.0i for the polarisation that absorbs most. The sphere's plasmon needs ε₁ near −3.5 and a small ε₂.", "From 3.56 eV to 4.90 eV, ε₁ is negative for one polarisation and positive for another, and that is the widest of several such stretches. But to count as hyperbolic it has to be larger in size than ε₂ in both, and no such range is 0.05 eV wide. Within that stretch it comes nearest at 4.78 eV, where ε is 0.33 + 10i along a, 2.5 + 9.4i along b and −2.0 + 7.2i along c."]}, "run_times": {"this_property": ["r²SCAN single point with independent-particle optics (12 atoms, 360 k-points, 94 empty bands): 28 min on 4 vCPUs (AMD EPYC)."]}}